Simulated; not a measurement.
{"formula": "Ba2RuO4", "space_group": "I4/mmm", "property": "magnetic moments under pressure", "method": {"name": "r²SCAN, from cells of slightly less and more volume with the shape and atoms relaxed, at 0 K", "program": "dft", "known_error": "In our tests of r²SCAN on three strongly magnetic metals, the net moment's fall with pressure was within 12% of the measured one in two of them, but three times too small in YFe₂, and in 29 crystals whose d ln m/d ln V was 1 or more, another meta-GGA found no magnetic order in half, and typically differed by a factor of two in the rest."}, "notes": ["The remaining notes are on the crystal's structure and ground state.", "Without a U, r²SCAN can turn an insulating oxide or halide with moments into a metal.", "r²SCAN can give a metal moments that are too large, or that the real one lacks, and can choose the wrong order."], "caution": "The crystal's structure or ground state is in some doubt; see the notes after the results.", "values": {"log_moment_slope_with_log_volume": 0.95, "hydrostatic_bulk_modulus_GPa": 116}, "structure": {"cell": {"a": 4.002, "c": 13.385}, "sites": [["Ba", "4e", 0, 0, 0.3549], ["Ru", "2a", 0, 0, 0], ["O", "4c", 0, 0.5, 0], ["O", "4e", 0, 0, 0.1531]], "relaxed_in": "r²SCAN", "starting_structure": "a calculated one from the Materials Project"}, "ground_state": {"method": "r²SCAN", "program": "dft", "energy_above_hull_meV_per_atom": 0, "magnetic_order": "ferromagnetic", "kind_of_order_is_decided_in_this_method": false}, "notes_on_the_results": {"notes": ["With 2% less and more volume (steps of 0.02 in ln V), and the shape and atoms relaxed, in the same magnetic order, the pressure changes by +2.46 and −2.18 GPa, which is a bulk modulus of 116 GPa. Each 1% of volume changes a by 0.32% and c by 0.36%.", "The integral of the spin density's size, which is 0.30 μB per atom, changes by −1.93% when squeezed and by +1.85% when stretched, so d ln m/d ln V is 0.95. The net moment changes by −0.037 and +0.035 μB per formula unit.", "The remaining notes are on the crystal's structure and ground state.", "The magnetic order is undecided, since the lowest states are too close to rank with confidence.", "The ground state leaves out spin–orbit coupling, which is strong on Ru, and can change or remove the moments, and with them the order and any gap."]}, "run_times": {"this_property": ["r²SCAN relaxation in a fixed cell, 7 runs (7 atoms, 800 k-points, spin-polarised): from 10 s to 20 s (both of those: 4 steps) on 16 vCPUs (AMD EPYC), summing to 98 s."]}}